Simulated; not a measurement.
{"formula": "Ba2Sr6Ni", "space_group": "Fm-3m", "property": "Bader charges", "method": {"name": "r²SCAN, with Bader's analysis of the density", "program": "our DFT code", "known_error": "In our tests on over 100 crystals, our DFT code's and VASP's mean charges of an element differed by 0.01 e in the median, and by about 0.3 e at most, in perchlorates, where our DFT code's match a calculation with all the electrons."}, "notes": ["A Bader charge is not an oxidation state: in a salt it's usually smaller, and in an alloy it also counts how the atoms share the space.", "Our own script averages the atoms' charges, and gives any maximum of the density on a bond between two like atoms of a non-metal or metalloid to those atoms.", "Electrons between the atoms, as in an electride, count as an atom's unless the density has a maximum there."], "caution": "The crystal's structure or ground state is in some doubt; see the notes after the results.", "values": {"mean_charges_e": {"Ba": 0.43, "Sr": 0.31, "Ni": -2.74}, "mean_basin_volumes_Å3": {"Ba": 53.2, "Sr": 50.4, "Ni": 58.4}}, "structure": {"cell": {"a": 12.316}, "sites": [["Ba", "8c", 0.25, 0.25, 0.25], ["Sr", "24e", 0.241, 0, 0], ["Ni", "4a", 0, 0, 0]], "relaxed_in": "r²SCAN", "starting_structure": "a calculated one from the Alexandria database"}, "ground_state": {"method": "r²SCAN", "program": "our DFT code", "energy_above_hull_meV_per_atom": 24, "magnetic_order": "ferromagnetic"}, "notes_on_the_results": {"notes": ["The remaining notes are on the crystal's structure and ground state.", "DFT often gives a metal weak moments that the real one lacks, so this one's may not be real."]}, "run_times": {"this_property": ["Our DFT code, r²SCAN single point with Bader charges (9 atoms, 6×6×6 k-mesh, spin-polarised): 1.8 min on 4 vCPUs (AMD EPYC)."]}}